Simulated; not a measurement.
{"series": "on several surfaces: first YCp₃ binds at X–H and loses Cp as CpH; then H₂O replaces the grafted group's Cp with OH, releasing CpH (twice); and in this step the grafted group loses OH as H₂O to another X–H", "what_changes": "the surface", "about": "These values are gathered from the members' own records, and the series may have further members that aren't given here. A pair of members is compared in the methods that have both. The methods disagree on it if two put it in opposite orders, each by more than any stated margin, and it's otherwise too close to tell if one is within that margin. Signs are counted likewise. A percentage is null where the mean size is within the margin. Agreement between methods doesn't show that they're right.", "quantities": [{"quantity": "the barrier from the lowest earlier minimum on the surface to the saddle, in eV", "methods_and_checks": ["Plane-wave PAW DFT on slabs in VASP 6.6.1, with no zero-point terms. A learned potential proposed the structures, r²SCAN+rVV10 converged them, and any other method is a single point on those. This sort of step hasn't been checked against measurements. Where 17 of our saddles' energies from the gas were set against experiments, mostly for small molecules on silicon and metals, r²SCAN+rVV10 was off by 0.38 eV on average (70% of their mean size), and too low in 16. On the same structures the error was 0.30 eV (55%) in rev-vdW-DF2, 0.28 eV (51%) in RPBE. These checks, and any counts of repeated searches, are from calculations in our DFT code, another code. On our DFT code's structures for 81 cases, VASP's barriers and energies differed from that code's by a mean 0.016 eV in r²SCAN+rVV10 (1.4% of their mean size), by 0.009 eV or less in HSE06-D3(BJ) and RPBE (under 1%), and by 0.031 eV in rev-vdW-DF2 (3%). In the 38 quickest of 64 cases that were repeated whole, r²SCAN+rVV10's values differed by a median 0.013 eV (1%). But three of those searches ended with another path or site, and had values up to fourfold, or 1.5 eV, apart. RPBE has no dispersion term, so can put a state that dispersion binds, as it does a large adsorbed molecule, far too high. The methods' agreement is therefore also counted without it."], "members": [{"member": "amorphous SiO₂ with 4.1 OH per nm²", "note": "Its own record lists a doubt. Its step draws two distant sites together, and its energies may be far lower at a closer pair. A ligand on its prepared surface had gained or lost an atom. Its first exchange was kept to paired silanols, and so may be at another site than that exchange's own record has. It lies at whichever site of one amorphous patch its own search chose, so a difference from another member can be that of their sites.", "r²SCAN+rVV10": 0.12, "HSE06-D3(BJ)": 0.19, "rev-vdW-DF2": 0.17, "RPBE": 0.3}, {"member": "hydroxylated α-Al₂O₃(0001), with 15.3 bridging OH per nm²", "r²SCAN+rVV10": 0.63, "HSE06-D3(BJ)": 0.64, "rev-vdW-DF2": 0.62, "RPBE": 0.67}], "agreement": {"margin": 0.03, "all methods but RPBE": {"on_each_member's_sign": {"agree": 2, "disagree": 0}, "on_each_pair's_order": {"agree": 1, "disagree": 0}}, "all methods": {"on_each_member's_sign": {"agree": 2, "disagree": 0}, "on_each_pair's_order": {"agree": 1, "disagree": 0}}, "HSE06-D3(BJ) against r²SCAN+rVV10": {"on_each_member's_sign": {"agree": 2, "disagree": 0}, "on_each_pair's_order": {"agree": 1, "disagree": 0}, "mean_difference": 0.04, "mean_absolute_difference_as_percent_of_the_mean_size": 10.7, "mean_absolute_difference_in_changes_between_members_as_percent_of_their_mean_size": 11.8}, "rev-vdW-DF2 against r²SCAN+rVV10": {"on_each_member's_sign": {"agree": 2, "disagree": 0}, "on_each_pair's_order": {"agree": 1, "disagree": 0}, "mean_difference": 0.02, "mean_absolute_difference_as_percent_of_the_mean_size": 8.0, "mean_absolute_difference_in_changes_between_members_as_percent_of_their_mean_size": 11.8}, "RPBE against r²SCAN+rVV10": {"on_each_member's_sign": {"agree": 2, "disagree": 0}, "on_each_pair's_order": {"agree": 1, "disagree": 0}, "mean_difference": 0.11, "mean_absolute_difference_as_percent_of_the_mean_size": 29.3, "mean_absolute_difference_in_changes_between_members_as_percent_of_their_mean_size": 27.5}}}, {"quantity": "the largest rise on the whole way from the reactants to the products, any desorption included, in eV", "methods_and_checks": ["Plane-wave PAW DFT on slabs in VASP 6.6.1, with no zero-point terms. A learned potential proposed the structures, r²SCAN+rVV10 converged them, and any other method is a single point on those. This sort of step hasn't been checked against measurements. Where 17 of our saddles' energies from the gas were set against experiments, mostly for small molecules on silicon and metals, r²SCAN+rVV10 was off by 0.38 eV on average (70% of their mean size), and too low in 16. On the same structures the error was 0.30 eV (55%) in rev-vdW-DF2, 0.28 eV (51%) in RPBE. These checks, and any counts of repeated searches, are from calculations in our DFT code, another code. On our DFT code's structures for 81 cases, VASP's barriers and energies differed from that code's by a mean 0.016 eV in r²SCAN+rVV10 (1.4% of their mean size), by 0.009 eV or less in HSE06-D3(BJ) and RPBE (under 1%), and by 0.031 eV in rev-vdW-DF2 (3%). In the 38 quickest of 64 cases that were repeated whole, r²SCAN+rVV10's values differed by a median 0.013 eV (1%). But three of those searches ended with another path or site, and had values up to fourfold, or 1.5 eV, apart. RPBE has no dispersion term, so can put a state that dispersion binds, as it does a large adsorbed molecule, far too high. The methods' agreement is therefore also counted without it."], "members": [{"member": "amorphous SiO₂ with 4.1 OH per nm²", "note": "Its own record lists a doubt. Its step draws two distant sites together, and its energies may be far lower at a closer pair. A ligand on its prepared surface had gained or lost an atom. Its first exchange was kept to paired silanols, and so may be at another site than that exchange's own record has. It lies at whichever site of one amorphous patch its own search chose, so a difference from another member can be that of their sites.", "r²SCAN+rVV10": 0.98, "HSE06-D3(BJ)": 0.89, "rev-vdW-DF2": 0.89, "RPBE": 0.67}, {"member": "hydroxylated α-Al₂O₃(0001), with 15.3 bridging OH per nm²", "r²SCAN+rVV10": 1.63, "HSE06-D3(BJ)": 1.51, "rev-vdW-DF2": 1.49, "RPBE": 0.98}], "agreement": {"margin": 0.03, "all methods but RPBE": {"on_each_member's_sign": {"agree": 2, "disagree": 0}, "on_each_pair's_order": {"agree": 1, "disagree": 0}}, "all methods": {"on_each_member's_sign": {"agree": 2, "disagree": 0}, "on_each_pair's_order": {"agree": 1, "disagree": 0}}, "HSE06-D3(BJ) against r²SCAN+rVV10": {"on_each_member's_sign": {"agree": 2, "disagree": 0}, "on_each_pair's_order": {"agree": 1, "disagree": 0}, "mean_difference": -0.105, "mean_absolute_difference_as_percent_of_the_mean_size": 8.0, "mean_absolute_difference_in_changes_between_members_as_percent_of_their_mean_size": 4.6}, "rev-vdW-DF2 against r²SCAN+rVV10": {"on_each_member's_sign": {"agree": 2, "disagree": 0}, "on_each_pair's_order": {"agree": 1, "disagree": 0}, "mean_difference": -0.115, "mean_absolute_difference_as_percent_of_the_mean_size": 8.8, "mean_absolute_difference_in_changes_between_members_as_percent_of_their_mean_size": 7.7}, "RPBE against r²SCAN+rVV10": {"on_each_member's_sign": {"agree": 2, "disagree": 0}, "on_each_pair's_order": {"agree": 1, "disagree": 0}, "mean_difference": -0.48, "mean_absolute_difference_as_percent_of_the_mean_size": 36.8, "mean_absolute_difference_in_changes_between_members_as_percent_of_their_mean_size": 52.3}}}, {"quantity": "the reaction energy, in eV", "methods_and_checks": ["Plane-wave PAW DFT on slabs in VASP 6.6.1, with no zero-point terms. A learned potential proposed the structures, r²SCAN+rVV10 converged them, and any other method is a single point on those. This sort of step hasn't been checked against measurements. Where 17 of our saddles' energies from the gas were set against experiments, mostly for small molecules on silicon and metals, r²SCAN+rVV10 was off by 0.38 eV on average (70% of their mean size), and too low in 16. On the same structures the error was 0.30 eV (55%) in rev-vdW-DF2, 0.28 eV (51%) in RPBE. These checks, and any counts of repeated searches, are from calculations in our DFT code, another code. On our DFT code's structures for 81 cases, VASP's barriers and energies differed from that code's by a mean 0.016 eV in r²SCAN+rVV10 (1.4% of their mean size), by 0.009 eV or less in HSE06-D3(BJ) and RPBE (under 1%), and by 0.031 eV in rev-vdW-DF2 (3%). In the 38 quickest of 64 cases that were repeated whole, r²SCAN+rVV10's values differed by a median 0.013 eV (1%). But three of those searches ended with another path or site, and had values up to fourfold, or 1.5 eV, apart. RPBE has no dispersion term, so can put a state that dispersion binds, as it does a large adsorbed molecule, far too high. The methods' agreement is therefore also counted without it."], "members": [{"member": "amorphous SiO₂ with 4.1 OH per nm²", "note": "Its own record lists a doubt. Its step draws two distant sites together, and its energies may be far lower at a closer pair. A ligand on its prepared surface had gained or lost an atom. Its first exchange was kept to paired silanols, and so may be at another site than that exchange's own record has. It lies at whichever site of one amorphous patch its own search chose, so a difference from another member can be that of their sites.", "r²SCAN+rVV10": 0.84, "HSE06-D3(BJ)": 0.83, "rev-vdW-DF2": 0.84, "RPBE": 0.67}, {"member": "hydroxylated α-Al₂O₃(0001), with 15.3 bridging OH per nm²", "r²SCAN+rVV10": 1.19, "HSE06-D3(BJ)": 1.07, "rev-vdW-DF2": 1.17, "RPBE": 0.81}], "agreement": {"margin": 0.03, "all methods but RPBE": {"on_each_member's_sign": {"agree": 2, "disagree": 0}, "on_each_pair's_order": {"agree": 1, "disagree": 0}}, "all methods": {"on_each_member's_sign": {"agree": 2, "disagree": 0}, "on_each_pair's_order": {"agree": 1, "disagree": 0}}, "HSE06-D3(BJ) against r²SCAN+rVV10": {"on_each_member's_sign": {"agree": 2, "disagree": 0}, "on_each_pair's_order": {"agree": 1, "disagree": 0}, "mean_difference": -0.065, "mean_absolute_difference_as_percent_of_the_mean_size": 6.4, "mean_absolute_difference_in_changes_between_members_as_percent_of_their_mean_size": 31.4}, "rev-vdW-DF2 against r²SCAN+rVV10": {"on_each_member's_sign": {"agree": 2, "disagree": 0}, "on_each_pair's_order": {"agree": 1, "disagree": 0}, "mean_difference": -0.01, "mean_absolute_difference_as_percent_of_the_mean_size": 1.0, "mean_absolute_difference_in_changes_between_members_as_percent_of_their_mean_size": 5.7}, "RPBE against r²SCAN+rVV10": {"on_each_member's_sign": {"agree": 2, "disagree": 0}, "on_each_pair's_order": {"agree": 1, "disagree": 0}, "mean_difference": -0.275, "mean_absolute_difference_as_percent_of_the_mean_size": 27.1, "mean_absolute_difference_in_changes_between_members_as_percent_of_their_mean_size": 60.0}}}]}